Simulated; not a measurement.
{"subject": "Diffusion of one Ag adatom on Al(110)", "series": ["Adatoms on Al(110), in which the adatom changes", "Ag adatoms on metals' fcc (110) faces, in which the substrate's metal changes"], "substrate": "The cell has Al₈₄ and one adatom, in 11.28 × 11.97 Å at 90°, and is 24.0 Å high. It was cut from the fcc crystal (a = 3.990 Å in r²SCAN+rVV10), with close-packed rows along x, and its lowest 36 atoms are held. The clean slab was relaxed in each semilocal method, also from one random shake, which found nothing lower by over 0.02 eV. No other reconstruction was tried, whatever the real face does.", "method": {"r²SCAN+rVV10": "Plane-wave PAW in the DFT code, with a cutoff of 450 eV (the middle of a smooth one), 3 × 3 k-points centred on Γ, Gaussian smearing of 0.15 eV extrapolated to zero, and a dipole correction. Sites and saddles were run without spin, unless a test of each found a lower magnetic state. Each site and saddle is converged to 0.03 eV/Å on DFT's own forces, and each saddle's DFT curvature along its path is negative or nearly zero, unless a doubt says otherwise. Forces had an SCF tolerance of 1e-6 eV an atom, which is looser than the default. Each energy had the default, and the program's search for lower electronic states.", "PBEsol": "Converged in the same way at its own lattice constant (+0.6%), with a cutoff of 420 eV. Its points began at r²SCAN+rVV10's, and it had no search of its own for other sites or paths.", "RPBE": "Converged in the same way at its own lattice constant (+1.9%), with a cutoff of 420 eV. r²SCAN+rVV10's points didn't give its barriers, so it had a search of its own, from those paths.", "search": "The learned potential PET-MAD-S v1.6.0, corrected to this case's 27 r²SCAN+rVV10 points, proposed the structures. From 7 unlike places it found 1 site and traced 2 paths between sites, and 2 exchanges with one surface atom, of which DFT followed the lowest if it came within about 0.6 eV of the hops. Every energy here is DFT's, but which sites a saddle joins, and the stability of each point in other directions, rest on that corrected potential.", "left_out": "The energies have no zero-point or thermal part, and no spin–orbit coupling. The cell is neutral, and the surface has no defects but those named."}, "known_errors": ["Against 87 measured barriers on flat faces, mostly of metals, r²SCAN+rVV10's median error is 26% (0.08 eV), more often too high than too low, which misses our mark of 20%. Between cases that share an adatom or a substrate and differ by over 0.1 eV, it has the right order in 169 of 186 pairs, with a mean error of 47% of the mean difference. The measurements have errors too, and those of different laboratories sometimes differ severalfold. On the 67 that all three have, the median errors are 25% in r²SCAN+rVV10, 26% in PBEsol and 19% in RPBE.", "Against 26 measured adsorption energies of metal atoms, nearly all on metals, r²SCAN+rVV10's median error is 26% (0.53 eV; always guessing the measured median gives 15%), and it binds too strongly in 21. That misses our mark of 10%.", "A harder search from other starts, begun on another potential, was made for 24 random cases of this sort. It changed none of 31 barriers by over 0.03 eV, and 2 more had a value in only one of the searches. Rearranged structures are only met by chance, and it met one over 0.1 eV below the usual search's lowest in 1 of those cases. In one its lowest site was 1.6 eV (20%) higher.", "In 15 random cases on flat metals, two more layers with a finer k-mesh and more vacuum changed barriers by a mean of 0.01 eV (2% of their mean size) and at most 0.03 eV, and adsorption energies by a mean of 0.04 eV (1% or less of their mean size) and at most 0.14 eV. In 1 case the larger cell gave no barrier. In one more the two cells' lowest sites were unlike structures, 2.8 eV apart.", "In 11 random cases on flat metals, a wider cell changed barriers by a mean of 0.01 eV (3% of their mean size) and at most 0.07 eV, and adsorption energies by a mean of 0.04 eV (1% of their mean size) and at most 0.11 eV. In one more the two cells' lowest sites were unlike structures, 1.1 eV apart."], "meanings": "An adsorption energy is from the clean slab and the free atom, and is negative where the atom binds. A barrier for hopping is the highest saddle on the lowest route that was found from the adatom's lowest site to a copy of it, less that site's energy. A structure counts as rearranged, and not as a site, if an atom of the slab has left its place, or if the adatom lies over 2 Å below where it would touch the slab from above (by covalent radii). In an exchange the adatom takes a surface atom's place, and that atom becomes the adatom. Its barrier also counts from the lowest site.", "energies_eV": {"barrier for hopping, in the easiest direction": {"r²SCAN+rVV10": 0.517, "PBEsol": 0.499, "RPBE": 0.409}, "barrier for hopping, in any other direction": {"r²SCAN+rVV10": 0.877, "PBEsol": 0.971, "RPBE": 0.625}, "barrier for exchange with a surface atom": {"r²SCAN+rVV10": 0.381, "PBEsol": 0.375, "RPBE": 0.366}, "adsorption energy": {"r²SCAN+rVV10": -3.063, "PBEsol": -3.2, "RPBE": -2.255}}, "agreement_between_methods": ["The barrier for hopping spans 0.108 eV among these 3 methods, or 23% of their mean size.", "The adsorption energy spans 0.945 eV among these 3 methods, or 33% of their mean size.", "Of the easiest hop and exchange, exchange is lower in r²SCAN+rVV10, PBEsol and RPBE.", "They agree on the sign of each energy that more than one of them gives."], "rates_per_second": {"about": "At 25, 100, 250 and 400 °C, for crossing one copy of that saddle from the site that its barrier counts from, by transition-state theory with no tunnelling or recrossing. Every method takes r²SCAN+rVV10's prefactors, which treat the adatom alone, on a held slab, as a quantum harmonic oscillator. The prefactors haven't been checked against measurements, and an error of 0.1 eV in a barrier changes a rate 49-fold at 25 °C and 5.6-fold at 400 °C.", "hopping, in the easiest direction": {"prefactor": "2.4e12, 2.4e12, 2.4e12, 2.4e12 (from vibrations of 2.4, 3.1 and 3.4 THz at the site, and 2.8 and 3.7 THz across the saddle)", "r²SCAN+rVV10": "4.5e3, 2.5e5, 2.5e7, 3.3e8", "PBEsol": "9.0e3, 4.4e5, 3.8e7, 4.5e8", "RPBE": "3.0e5, 7.3e6, 2.8e8, 2.1e9", "fastest_over_slowest": "67, 29, 11, 6.4"}, "hopping, in any other direction": {"prefactor": "3.1e12, 3.1e12, 3.1e12, 3.1e12 (from vibrations of 2.4, 3.1 and 3.4 THz at the site, and 2.3 and 3.5 THz across the saddle)", "r²SCAN+rVV10": "4.6e-3, 4.4e0, 1.1e4, 8.4e5", "PBEsol": "1.2e-4, 2.4e-1, 1.4e3, 1.7e5", "RPBE": "8.5e1, 1.1e4, 2.9e6, 6.4e7", "fastest_over_slowest": "7.1e5, 4.7e4, 2.2e3, 3.9e2"}, "exchange with a surface atom": {"prefactor": "2.4e12, 2.4e12, 2.4e12, 2.4e12 (assumed to be that for hopping in the easiest direction, so these rates may be tenfold off or more)", "r²SCAN+rVV10": "8.9e5, 1.7e7, 5.2e8, 3.4e9", "PBEsol": "1.1e6, 2.1e7, 5.9e8, 3.8e9", "RPBE": "1.6e6, 2.8e7, 7.2e8, 4.4e9", "fastest_over_slowest": "1.8, 1.6, 1.4, 1.3"}}, "routes_in_r²SCAN+rVV10": {"barrier for hopping, in the easiest direction": "The route runs along the close-packed rows. On the corrected potential the route has 1 move, of 2.8 Å, and advances by (-2.8, 0.0) Å.", "barrier for hopping, in any other direction": "The route runs across the close-packed rows. On the corrected potential the route has 1 move, of 4.0 Å, and advances by (0.0, 4.0) Å.", "barrier for exchange with a surface atom": "On the corrected potential the Al atom that is pushed out ends 4.9 Å from where the adatom was, across the close-packed rows."}, "sites_and_saddles_in_r²SCAN+rVV10": {"lowest site": {"place": "a hollow of the trough", "nearest_neighbours_A": "1 Al at 2.60, 4 Al at 2.66", "height_over_the_clean_slab's_outermost_atom_A": 1.12, "most_displaced_atom_of_the_slab": "Al, by 0.19 Å", "adatom's_Bader_charge_e": -1.26, "adatom's_Hirshfeld_moment_muB": 0.0, "change_in_the_work_function_eV": 0.04, "atoms_around_the_adatom_A": "Ag 0.00 0.00 0.00; Al 0.00 0.00 -2.60; Al 1.47 1.95 -1.04; Al 1.47 -1.95 -1.04; Al -1.47 1.95 -1.04; Al -1.47 -1.95 -1.05; Al 2.85 0.00 -2.47; Al -2.85 0.00 -2.47"}, "saddle of the hop in the easiest direction": {"energy_over_the_lowest_site_eV": 0.517, "place": "a long bridge, in the trough", "nearest_neighbours_A": "2 Al at 2.51, 2 Al at 2.83", "height_over_the_clean_slab's_outermost_atom_A": 1.21, "most_displaced_atom_of_the_slab": "Al, by 0.26 Å", "adatom's_Bader_charge_e": -0.92, "adatom's_Hirshfeld_moment_muB": 0.0, "change_in_the_work_function_eV": -0.02, "adatom's_rough_share_of_the_motion_along_the_path": 0.92, "atoms_around_the_adatom_A": "Ag 0.00 0.00 0.00; Al 0.00 -2.24 -1.13; Al 0.00 2.24 -1.13; Al 1.42 0.00 -2.45; Al -1.42 0.00 -2.45; Al 2.84 -2.03 -1.21; Al 2.84 2.03 -1.21; Al -2.84 2.03 -1.21; Al -2.84 -2.03 -1.21"}, "saddle of the hop in another direction": {"energy_over_the_lowest_site_eV": 0.877, "place": "a short bridge, on a row", "nearest_neighbours_A": "2 Al at 2.52", "height_over_the_clean_slab's_outermost_atom_A": 2.13, "most_displaced_atom_of_the_slab": "Al, by 0.14 Å", "adatom's_Bader_charge_e": -0.73, "adatom's_Hirshfeld_moment_muB": 0.0, "change_in_the_work_function_eV": -0.09, "adatom's_rough_share_of_the_motion_along_the_path": 0.99, "atoms_around_the_adatom_A": "Ag 0.00 0.00 0.00; Al -1.49 -0.01 -2.02; Al 1.50 -0.01 -2.02; Al 0.00 1.93 -3.40; Al 0.00 -1.94 -3.40; Al -1.40 3.95 -2.12; Al 1.41 3.95 -2.12; Al -1.40 -3.96 -2.12; Al 1.41 -3.96 -2.12"}, "saddle of the exchange": {"energy_over_the_lowest_site_eV": 0.381, "nearest_neighbours_A": "1 Al at 2.57, 1 Al at 2.58, 1 Al at 2.72, 1 Al at 2.73, 1 Al at 2.86", "height_over_the_clean_slab's_outermost_atom_A": 0.84, "most_displaced_atom_of_the_slab": "Al, by 1.37 Å, with its neighbours 1 Ag at 2.58, 1 Al at 2.70, 1 Al at 2.79, 1 Al at 2.80 Å", "adatom's_Bader_charge_e": -1.01, "adatom's_Hirshfeld_moment_muB": 0.0, "change_in_the_work_function_eV": 0.11, "adatom's_rough_share_of_the_motion_along_the_path": 0.54, "atoms_around_the_adatom_A": "Ag 0.00 0.00 0.00; Al -0.94 0.65 -2.30; Al 0.73 -2.48 -0.06; Al -2.22 -1.35 -0.81; Al 0.53 2.56 -0.76; Al 1.92 0.55 -2.06; Al -2.32 2.59 -0.84; Al 3.33 -1.49 -0.80; Al 0.54 -1.36 -3.62; Al -0.88 -3.34 -2.19"}, "end of the exchange": {"nearest_neighbours_A": "1 Al at 2.74, 1 Al at 2.76, 1 Al at 2.77, 2 Al at 2.80, 1 Al at 2.81, 1 Al at 2.82, 1 Al at 2.88", "height_over_the_clean_slab's_outermost_atom_A": 0.03, "most_displaced_atom_of_the_slab": "Al, by 2.85 Å, with its neighbours 2 Al at 2.68, 1 Al at 2.73, 1 Al at 2.77, 1 Ag at 2.80 Å", "place": "in the place of the atom that it pushed out", "adatom's_Bader_charge_e": -0.93, "adatom's_Hirshfeld_moment_muB": 0.0, "change_in_the_work_function_eV": 0.18, "atoms_around_the_adatom_A": "Ag 0.00 0.00 0.00; Al -1.40 -1.92 -1.36; Al -1.36 2.04 -1.27; Al 1.46 2.01 -1.22; Al 1.44 -1.97 1.37; Al -2.80 0.05 -0.02; Al 1.46 -1.95 -1.40; Al 0.04 0.07 -2.82; Al 2.88 -0.04 0.09; Al -0.01 -3.83 0.11; Al -2.79 0.09 -2.82; Al 2.86 0.07 -2.78; Al 0.04 4.08 -0.02"}}, "in_the_other_searches": {"RPBE": {"lowest site": {"place": "a hollow of the trough", "nearest_neighbours_A": "1 Al at 2.69, 4 Al at 2.72", "size_of_the_adatom's_moment_muB": 0.0}, "saddle of the easiest hop": {"place": "a long bridge, in the trough", "nearest_neighbours_A": "2 Al at 2.57, 1 Al at 2.96, 1 Al at 2.97", "size_of_the_adatom's_moment_muB": 0.0}}}, "clean_surface": {"work_function_eV": {"r²SCAN+rVV10": 4.03, "PBEsol": 4.01, "RPBE": 3.91}}, "free_atom": {"moment_muB": {"r²SCAN+rVV10": 1.0, "PBEsol": 1.0, "RPBE": 1.0}}, "run_times": ["r²SCAN+rVV10 relaxation of a bulk metal in the DFT code (1 atoms): 7 s on 8 vCPUs (AMD EPYC).", "r²SCAN+rVV10 relaxation of a clean slab (84 atoms): 137 s on 16 vCPUs (AMD EPYC).", "search for sites and paths on the learned potential PET-MAD-S v1.6.0 (85 atoms): 270 s on 8 vCPUs (AMD EPYC).", "r²SCAN+rVV10 single points that steer the search in the DFT code, 4 runs (85 atoms): 11 to 23 s each on one H100.", "search for sites and paths on the learned potential PET-MAD-S v1.6.0, corrected to the DFT points so far, 7 runs (85 atoms): 153 to 327 s each on 8 vCPUs (AMD EPYC, Intel Xeon).", "r²SCAN+rVV10 points that settle a minimum, and its search for lower states, in the DFT code, 2 runs (85 atoms): 28 to 43 s each on one H100.", "r²SCAN+rVV10 points that settle a saddle, and its search for lower states, in the DFT code, 4 runs (85 atoms): 28 to 54 s each on one H100.", "r²SCAN+rVV10 single point of a clean slab, with the search for lower states, in the DFT code (84 atoms): 140 s on 16 vCPUs (AMD EPYC).", "r²SCAN+rVV10 states of a free atom in the DFT code (1 atoms): 28 s on 8 vCPUs (AMD EPYC).", "r²SCAN+rVV10 single points for the adatom's vibrations in the DFT code, 3 runs (85 atoms): 20 to 25 s each on one H100.", "PBEsol relaxation of a bulk metal in the DFT code (1 atoms): 5 s on 8 vCPUs (AMD EPYC).", "PBEsol relaxation of a clean slab, 2 runs (84 atoms): 12 to 55 s each on 16 vCPUs (AMD EPYC).", "PBEsol single point of a clean slab, with the search for lower states, in the DFT code (84 atoms): 99 s on 16 vCPUs (AMD EPYC).", "PBEsol states of a free atom in the DFT code (1 atoms): 9 s on 8 vCPUs (AMD EPYC).", "PBEsol points that settle a minimum, and its search for lower states, in the DFT code (85 atoms): 38 s on one H100.", "PBEsol points that settle a saddle, and its search for lower states, in the DFT code, 3 runs (85 atoms): 31 to 42 s each on one H100.", "RPBE relaxation of a bulk metal in the DFT code (1 atoms): 6 s on 8 vCPUs (AMD EPYC).", "RPBE relaxation of a clean slab, 2 runs (84 atoms): 13 to 66 s each on 16 vCPUs (AMD EPYC).", "RPBE single point of a clean slab, with the search for lower states, in the DFT code (84 atoms): 122 s on 16 vCPUs (AMD EPYC).", "RPBE states of a free atom in the DFT code (1 atoms): 10 s on 8 vCPUs (AMD EPYC).", "RPBE points that settle a minimum, and its search for lower states, in the DFT code, 3 runs (85 atoms): 22 to 42 s each on one H100.", "RPBE points that settle a saddle, and its search for lower states, in the DFT code, 4 runs (85 atoms): 24 to 45 s each on one H100.", "RPBE single points that steer the search in the DFT code, 3 runs (85 atoms): 8 to 16 s each on one H100."]}